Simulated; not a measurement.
{"material": "Pm-3m FeRh(110) on Pm-3m HoHg(110)", "family": "joints between two conductors", "design": {"substrate": "HoHg", "film": "FeRh", "fit": 1}, "method": "One abrupt interface between two stoichiometric slabs in vacuum, at 0 K, with the film strained to the substrate. Indices are on the axes of each space group's standard setting. Each crystal was relaxed beforehand in r²SCAN+rVV10 in VASP. The learned potential PET-MAD ranked its faces and endings, and with D3 chose the arrangement, and but for magnetic metals and some other magnets set the film's thinning and inner displacements and each slab's far face, which DFT holds as they are. r²SCAN+rVV10 in our DFT code (PAW, 480 eV, dipole correction) relaxed up to 6 Å on each side of the interface, and the same atoms of each slab alone, for up to three pairs of endings. The values are those of the pair with the highest work of separation less the cost of its two cuts, which is the potential's less what the bare slabs gain in DFT.", "check_against_measurements": {"summary": "The works were compared with published values for 30 pairs. The 6 pairs of solid elements, whose values rest on estimated surface energies, were 0.27 J/m² off (root mean square), but the 24 of a metal on a carbide, nitride or boride, mostly measured as liquid drops and then raised by 28% (the median by which the solid metals' calculated surface energies exceed their liquids' measured surface tensions), were 1.3 J/m² too high on average, and their differences hardly beat predicting none (1.15 against 1.26 J/m²). The work functions of 41 faces, nearly all of elements, were 0.31 eV off, and 0.11 eV too low on average. Works between other compounds, and the distance, are unchecked. About a fifth of the library was added after this comparison: most of its magnets, ordered alloys and semimetals, every crystal of over 24 atoms, and those with Pr, Nd or a noble gas.", "properties": {"work of separation": {"bar": "missed, with an error in a change of 1.18 J/m², against a bar of 0.45 and 1.44 for predicting no change", "least_change_taken_as_resolved": "1.45 J/m²"}, "contact potential": {"bar": "missed, with an error in a change of 0.41 eV, against a bar of 0.30 and 0.82 for predicting no change", "least_change_taken_as_resolved": "0.45 eV"}}}, "known_limit": "Where our DFT code holds a lanthanide's 4f shell in the core, it uses pslibrary's PAW files with an added f projector. That projector was set by agreement with VASP, so a repeat in VASP isn't wholly independent.", "warnings": ["r²SCAN often makes a magnetic metal's moments too large, as it may FeRh's.", "The 4f electrons of Ho are held in the core, as for a trivalent atom, by pslibrary's PAW files with an added f projector that was set by agreement with VASP.", "Nothing tests how far the two crystals would react in time, or whether this interface could be grown. Other faces, endings or oxygen contents can give very different values."], "substrate": {"formula": "HoHg", "space_group": "Pm-3m", "lattice_lengths_A": [3.66, 3.66, 3.66], "face": "(110)", "cells_in_the_ending": 1, "outer_planes_before_relaxing": "HoHg, HoHg at 2.6 Å", "on_the_relaxed_bare_face": "each element's outermost atom lies at a depth of 0.0 Å for Ho and 0.1 Å for Hg", "bare_work_function_eV": 3.79}, "film": {"formula": "FeRh", "space_group": "Pm-3m", "lattice_lengths_A": [2.984, 2.984, 2.984], "face": "(110)", "cells_in_the_ending": 1, "outer_planes_before_relaxing": "FeRh, FeRh at 2.1 Å", "on_the_relaxed_bare_face": "each element's outermost atom lies at a depth of 0.0 Å for Fe and 0.2 Å for Rh", "note": "The lattice lengths are the unstrained crystal's, and the bare levels the strained film's.", "bare_work_function_eV": 4.86}, "fit": "3 cells of FeRh(110) on 2 of HoHg(110), with [1-11] along [1-10], in 37.9 Å² and 56 atoms; the film is strained by +0.1% and +0.1% in the plane and −0.1% along its normal", "values": {"work_of_separation_J_per_m2": 3.21, "shortest_distance_across_A": 2.54, "contact_potential_eV": 1.07}, "standard_errors": {}, "definitions": {"work_of_separation_J_per_m2": "The energy to part the interface into two relaxed slabs, with the film still strained.", "shortest_distance_across_A": "The shortest distance between an atom of the substrate and one of the film.", "contact_potential_eV": "The film's work function less the substrate's, on the bare faces that join."}, "search": ["the learned potential PET-MAD, with D3's dispersion, relaxed 32 placings, and has a work of separation of 3.13 J/m² for this one", "HoHg ends, before relaxing and in one cell of its face, in HoHg, HoHg at 2.6 Å", "FeRh ends, before relaxing and in one cell of its face, in FeRh, FeRh at 2.1 Å", "the potential has no spin, and was given Y in place of Ho and V in place of Fe", "in the search, magnetic FeRh kept its bulk's structure throughout"], "other_endings": [], "bonding": "shortest distance across 2.54 Å (Rh–Ho, the film's atom first); contacts within 1.17 times their covalent radii and 0.7 Å of both atoms' shortest: Rh–Ho 7.9 per nm² at 2.54–3.14 Å, Rh–Hg 5.3 per nm² at 2.78–2.79 Å, Fe–Ho 5.3 per nm² at 2.83–2.84 Å, Fe–Hg 10.6 per nm² at 2.94–2.96 Å", "magnetism": ["bulk FeRh is ferromagnetic, with 3.4 µB on Fe and 1.1 µB on Rh and 4.4 µB for each formula unit, which came lowest from 4 collinear starts in VASP's r²SCAN before it was relaxed, by 55 meV for each magnetic atom; longer and non-collinear orders weren't tried, and the real crystal's may differ", "in our DFT code's spheres, which differ from VASP's, its magnetic atoms nearest the interface have 3.2 to 3.4 µB on Fe, against 3.5 µB on Fe at the bare face; inside the slab they have 3.4 µB on Fe", "with spins started as in the bulk, the joined cell has 77.6 µB, and its parts 78.3"], "moments_of_the_structures_atoms_bohr_magnetons": [0.13, 0.03, 0.01, 0.0, 0.0, 0.0, -0.01, 0.01, -0.07, -0.02, 0.13, 0.03, 0.02, 0.0, 0.0, 0.0, -0.03, 0.01, -0.17, -0.02, 3.45, 1.02, 3.45, 1.08, 3.43, 1.09, 3.42, 1.1, 3.39, 1.05, 3.38, 0.71, 3.45, 1.02, 3.44, 1.09, 3.43, 1.08, 3.43, 1.09, 3.4, 1.05, 3.24, 0.87, 3.45, 1.02, 3.44, 1.09, 3.42, 1.09, 3.43, 1.09, 3.42, 1.05, 3.24, 0.87], "structure": {"cell_A": [[0.0, 5.176, 0.0], [-7.32, 0.0, 0.0], [0.0, 0.0, 38.4]], "symbols": "Ho Hg Ho Hg Ho Hg Ho Hg Ho Hg Ho Hg Ho Hg Ho Hg Ho Hg Ho Hg Fe Rh Fe Rh Fe Rh Fe Rh Fe Rh Fe Rh Fe Rh Fe Rh Fe Rh Fe Rh Fe Rh Fe Rh Fe Rh Fe Rh Fe Rh Fe Rh Fe Rh Fe Rh", "substrate_atoms": 20, "positions_from_the_learned_potential_A": [[-3.66, 5.17, 7.4], [-1.83, 2.58, 7.38], [-3.66, 2.58, 10.03], [-1.83, 5.17, 10.01], [-3.66, 0.0, 12.66], [-1.83, 2.59, 12.66], [-3.66, 2.58, 15.32], [-1.82, 5.16, 15.24], [-3.67, 0.04, 17.93], [-1.87, 2.55, 17.94], [-0.0, 5.17, 7.4], [-5.49, 2.58, 7.38], [-7.32, 2.58, 10.03], [-5.49, 5.17, 10.01], [0.0, 0.0, 12.66], [-5.49, 2.59, 12.66], [-7.32, 2.58, 15.34], [-5.49, 0.0, 15.22], [-0.0, 0.04, 17.94], [-5.46, 2.7, 17.92], [-2.42, 4.36, 31.02], [-4.86, 3.49, 31.02], [-3.64, 2.63, 28.91], [-3.64, 0.04, 28.91], [-2.42, 4.36, 26.81], [-4.86, 3.49, 26.81], [-3.64, 2.63, 24.7], [-3.64, 0.04, 24.7], [-2.42, 4.36, 22.59], [-4.86, 3.49, 22.59], [-3.64, 2.63, 20.48], [-3.64, 0.04, 20.48], [-4.86, 0.9, 31.02], [-7.3, 0.04, 31.02], [-6.08, 4.36, 28.91], [-6.08, 1.77, 28.91], [-4.86, 0.9, 26.81], [-7.3, 0.04, 26.81], [-6.08, 4.36, 24.7], [-6.08, 1.77, 24.7], [-4.86, 0.9, 22.59], [-7.3, 0.04, 22.59], [-6.08, 4.36, 20.48], [-6.08, 1.77, 20.48], [-7.3, 2.63, 31.02], [-2.42, 1.77, 31.02], [-1.2, 0.9, 28.91], [-1.2, 3.49, 28.91], [-7.3, 2.63, 26.81], [-2.42, 1.77, 26.81], [-1.2, 0.9, 24.7], [-1.2, 3.49, 24.7], [-7.3, 2.63, 22.59], [-2.42, 1.77, 22.59], [-1.2, 0.9, 20.48], [-1.2, 3.49, 20.48]], "relaxed_positions_A": [[-3.66, 5.17, 7.4], [-1.83, 2.58, 7.38], [-3.66, 2.58, 10.03], [-1.83, 5.17, 10.01], [-3.66, 0.0, 12.66], [-1.83, 2.59, 12.66], [-3.66, 2.59, 15.27], [-1.83, 5.16, 15.21], [-3.66, 0.02, 17.91], [-1.87, 2.57, 17.75], [-0.0, 5.17, 7.4], [-5.49, 2.58, 7.38], [-7.32, 2.58, 10.03], [-5.49, 5.17, 10.01], [0.0, 0.0, 12.66], [-5.49, 2.59, 12.66], [-7.32, 2.59, 15.27], [-5.48, 0.02, 15.2], [0.0, 0.02, 17.86], [-5.44, 2.64, 17.75], [-2.42, 4.34, 30.77], [-4.86, 3.48, 30.77], [-3.64, 2.62, 28.66], [-3.64, 0.03, 28.66], [-2.42, 4.34, 26.55], [-4.86, 3.48, 26.55], [-3.64, 2.61, 24.45], [-3.64, 0.03, 24.46], [-2.38, 4.32, 22.38], [-4.85, 3.46, 22.37], [-3.64, 2.61, 20.1], [-3.64, 0.03, 20.46], [-4.86, 0.89, 30.77], [-7.3, 0.03, 30.77], [-6.08, 4.34, 28.66], [-6.08, 1.75, 28.66], [-4.86, 0.89, 26.55], [-7.3, 0.03, 26.55], [-6.08, 4.34, 24.44], [-6.09, 1.76, 24.46], [-4.9, 0.91, 22.38], [-7.3, 0.03, 22.34], [-6.0, 4.23, 20.18], [-6.09, 1.63, 20.26], [-7.3, 2.62, 30.77], [-2.42, 1.75, 30.77], [-1.2, 0.89, 28.66], [-1.2, 3.48, 28.66], [-7.3, 2.62, 26.55], [-2.42, 1.75, 26.55], [-1.19, 0.89, 24.44], [-1.19, 3.47, 24.46], [-7.3, 2.61, 22.28], [-2.42, 1.77, 22.37], [-1.28, 1.01, 20.18], [-1.19, 3.6, 20.25]], "largest_force_eV_per_A": 0.024}, "notes_on_the_results": {"warnings": ["Real FeRh is ferromagnetic only above about 370 K, and an antiferromagnet below that (Barton et al., Sci. Rep. 7, 44397)."]}, "run_times": ["structure search with the learned potential PET-MAD and D3 (56 atoms): 78 s on 16 vCPUs (AMD EPYC).", "r²SCAN+rVV10 relaxation of a slab in our DFT code, 3 runs (20 to 56 atoms): 44 to 661 s each on 16 vCPUs (AMD EPYC).", "r²SCAN+rVV10 single point of a slab in our DFT code (56 atoms): 2,110 s on 16 vCPUs (Intel Xeon).", "r²SCAN+rVV10 single point of a slab in our DFT code, 2 runs (20 to 36 atoms): 11 to 91 s each on 16 vCPUs (AMD EPYC)."]}